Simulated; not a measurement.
{"material": "amorphous SiO₂/largely crystalline HfO₂ with an oxide layer of 75% Gd and 25% In", "family": "dipole layers between amorphous silica and largely crystalline hafnia", "design": {"dopant": "Gd", "codopant": "In", "share": 25}, "added_cations_1e14_per_cm2": {"Gd": 5.44, "In": 1.81}, "method": "Learned potentials made this structure. NEP89 quenched the two films, and PET-MAD relaxed them, and then, with every mass set to 25 u, melted the middle of the stack at 5000 K, held it at 3200 K for 4.5 ps, cooled it to 1400 K in 9 ps and then to 100 K, and relaxed it. r²SCAN in VASP at 420 eV (PAW, Γ point, dipole correction) then relaxed it for up to 12 steps, towards 0.12 eV/Å. Atoms tagged 0 stayed where the potentials put them, and those tagged 2 moved as one body. A threshold shift is the vacuum step of a blank, which is the same stack with a layer of HfO₂, less this stack's. The learned potential is poor for open 4f shells, so it melted Y in place of Gd, and only the DFT relaxation tells the two apart. There Gd is trivalent, with its 4f electrons held in the core, so their levels are left out of the gap. Our DFT code has no PAW file of Eu, Gd or Yb with 4f in the core, so VASP calculated these cells. The undoped ones are our DFT code's.", "check_against_measurements": "This method missed its check: for six elements, differences between mean shifts were 0.32 V off, where 0.25 was allowed and predicting no change gives 0.44. That supports a large change's direction, and not its size. The other quantities are unchecked. Measured with Gd alone, in other stacks: about −0.35 V from a cap of unknown dose, though +0.11 V without the gate's silicon overlayer (Caraveo-Frescas et al., Applied Physics Letters, 2012). No measured shift was compared for In.", "limits": "There is no silicon channel, gate metal or fixed charge, and the layer was put at the interface by hand. The potentials have no explicit long-range electrostatics. PET-MAD's energies favour large dipoles more than r²SCAN's do, so it probably exaggerates differences between layers. The slab's free faces can set its gap. The melt's height is fixed by an assumed volume for each oxide, which the added thickness mostly repeats.", "note": "This is one small glass. Its step scatters from glass to glass by 0.6 to 1.2 V, depending on the layer, so only the mean of many is a prediction. A state's shares are of its weight inside VASP's PAW spheres, and another division would give other shares.", "zero_of_the_shifts": "The blank only adds HfO₂ to HfO₂, which should shift nothing, yet its vacuum step lies 0.26 ± 0.05 V from that of the stack with no layer, for an unknown cause. So the zero of these shifts is unsure by about that much, and those from the blank were mostly more negative than the measured ones.", "threshold_shift_of_all_cells_V": {"mean": -0.324, "standard_error": 0.075, "cells": 127, "mean_from_the_stack_with_no_layer": -0.064}, "r2SCAN": {"vacuum_step_hafnia_less_silica_eV": -2.187, "slab_gap_eV": 3.591, "highest_filled_state_shares": {"O": 0.97, "Si": 0.0, "Hf": 0.0, "Gd": 0.02, "In": 0.0}, "lowest_empty_state_shares": {"O": 0.33, "Si": 0.02, "Hf": 0.25, "Gd": 0.07, "In": 0.33}, "threshold_shift_V": 0.282, "largest_force_left_eV_per_angstrom": 0.084, "dopants": {"Gd": {"effective_coordination_number": 4.9, "oxygen_bond_angstrom": 2.277, "share_of_its_oxygens_on_Si": 0.65, "share_of_its_oxygens_on_Hf": 0.3}, "In": {"effective_coordination_number": 4.62, "oxygen_bond_angstrom": 2.13, "share_of_its_oxygens_on_Si": 0.44, "share_of_its_oxygens_on_Hf": 0.56}}, "Si_O_Si_bridges": 39, "oxygens_on_one_Si": 17, "O_O_bonds": 0}, "structure_from_the_learned_potentials": {"cell_angstrom": [10.5, 10.5, 29.0], "elements": "O O O O O Si O Si O O O O Si O Si O Si O Si O O O O Si O Si Si Si O Si O O O Si O Si Si O Si Si O O Si O O Si O Si O O O O O O O Si Si O O O O Si O O O O O O Si O O Si O Hf O O O O Hf Hf O O Hf O O Hf O O Hf O Hf O O O O O Hf O Hf O O O O O O O Hf O O O Hf Hf Hf O O Hf O Hf Hf O O O Hf Hf Hf O O O O O O Hf Hf Hf O O Hf O O O O O O Hf Gd In O O O Gd O Gd In O O O O Gd O O O Gd O Gd", "tags": "00010111010101100110000000010110111000000010110111001100010111111011110112222121121122112121222212112222122121122112121222111122211211121111121211111111111111111111", "positions_angstrom": [[1.98, 3.914, 7.826], [7.871, 2.614, 7.944], [5.545, 5.747, 6.448], [5.323, 8.082, 10.379], [4.013, 0.08, 5.868], [3.984, 2.841, 11.967], [4.995, 3.657, 10.92], [1.793, 4.843, 11.375], [9.98, 6.447, 5.066], [0.627, 4.852, 12.495], [4.756, 4.007, 8.216], [6.804, 0.356, 11.839], [0.583, 4.335, 8.556], [7.134, 9.803, 9.485], [10.025, 0.783, 11.158], [0.914, 9.46, 8.806], [7.845, 2.907, 6.329], [4.421, 3.042, 13.492], [1.885, 0.094, 9.421], [8.814, 4.104, 5.808], [8.344, 1.584, 5.494], [6.611, 7.559, 8.125], [1.002, 4.284, 5.412], [5.262, 9.753, 6.484], [1.362, 9.98, 6.292], [8.335, 0.04, 6.016], [10.143, 5.045, 5.907], [10.138, 4.648, 13.71], [5.351, 8.254, 5.861], [10.012, 7.341, 15.187], [0.819, 1.079, 10.201], [2.798, 0.661, 8.12], [8.801, 7.409, 14.028], [3.104, 10.408, 12.131], [9.995, 1.654, 12.478], [9.176, 7.733, 5.705], [5.084, 4.227, 6.646], [10.095, 8.07, 7.002], [2.203, 3.553, 6.238], [0.196, 9.522, 7.357], [6.27, 3.27, 6.078], [4.989, 9.603, 8.071], [6.986, 0.687, 10.313], [9.394, 0.018, 7.271], [8.614, 1.473, 10.182], [5.788, 3.373, 9.539], [2.123, 1.965, 5.933], [3.484, 5.751, 15.781], [3.886, 9.108, 12.775], [6.697, 6.954, 12.798], [6.756, 10.362, 6.355], [8.835, 9.25, 5.087], [2.842, 6.017, 11.557], [2.031, 0.181, 13.359], [10.26, 2.956, 8.729], [2.582, 0.539, 6.52], [6.294, 7.138, 6.578], [2.687, 9.893, 10.63], [7.734, 7.048, 5.897], [4.762, 5.63, 16.852], [7.428, 3.876, 9.86], [7.683, 6.15, 13.799], [0.641, 8.479, 15.055], [3.715, 6.896, 14.66], [3.957, 1.23, 11.737], [10.331, 5.324, 7.509], [6.003, 1.735, 9.538], [0.935, 4.978, 9.974], [8.66, 2.882, 9.268], [8.749, 1.483, 16.296], [3.7, 4.014, 5.83], [5.95, 8.721, 9.075], [5.356, 2.581, 20.254], [1.851, 7.551, 22.406], [5.348, 0.868, 23.934], [0.1, 1.181, 22.107], [5.347, 3.675, 23.871], [8.749, 10.459, 19.844], [8.851, 2.301, 22.401], [3.596, 3.872, 19.887], [0.079, 5.772, 14.885], [1.848, 0.868, 23.929], [0.066, 4.026, 19.781], [6.941, 0.227, 17.96], [5.352, 8.928, 23.88], [5.352, 7.552, 22.41], [9.159, 7.194, 16.539], [3.608, 2.76, 18.267], [3.601, 10.217, 23.505], [1.919, 7.872, 20.314], [0.102, 10.219, 23.503], [8.86, 5.201, 20.008], [3.6, 1.182, 22.113], [8.851, 6.116, 23.931], [5.346, 6.114, 23.933], [7.104, 8.96, 21.928], [1.874, 1.347, 18.382], [0.1, 6.434, 22.111], [5.298, 1.422, 18.527], [5.37, 7.849, 20.27], [1.849, 6.115, 23.927], [3.6, 6.435, 22.111], [1.847, 3.675, 23.866], [7.1, 6.436, 22.118], [3.627, 7.757, 18.34], [3.594, 3.705, 21.916], [0.098, 4.964, 23.496], [5.361, 10.407, 19.994], [0.1, 8.955, 21.925], [8.893, 2.657, 20.166], [8.866, 1.425, 18.281], [3.596, 4.965, 23.497], [5.349, 2.3, 22.404], [5.571, 2.317, 16.31], [0.062, 5.429, 18.18], [7.102, 10.218, 23.509], [2.026, 5.13, 19.723], [1.849, 2.3, 22.398], [7.082, 9.304, 19.785], [1.854, 8.926, 23.875], [8.849, 3.676, 23.87], [0.095, 3.706, 21.913], [1.716, 6.776, 18.573], [5.451, 6.723, 18.518], [0.055, 9.419, 19.834], [0.138, 2.831, 18.151], [7.098, 3.709, 21.918], [7.1, 1.186, 22.12], [8.852, 8.927, 23.883], [3.024, 4.225, 15.442], [2.186, 6.146, 16.724], [7.098, 4.966, 23.502], [7.18, 4.067, 19.822], [3.6, 9.262, 19.796], [8.794, 7.914, 20.22], [8.855, 0.869, 23.931], [8.871, 6.737, 18.449], [1.817, 2.587, 20.206], [7.105, 2.811, 18.283], [7.034, 7.964, 18.263], [4.506, 0.051, 15.286], [3.609, 8.958, 21.924], [7.178, 5.424, 18.118], [8.852, 7.554, 22.411], [4.534, 7.126, 12.12], [3.703, 2.071, 15.184], [0.148, 8.009, 18.444], [8.628, 4.947, 13.204], [2.514, 3.391, 11.527], [2.901, 9.066, 14.761], [1.874, 10.381, 19.962], [7.923, 9.11, 12.525], [6.4, 4.208, 16.476], [9.589, 9.768, 11.374], [1.846, 1.776, 16.278], [5.231, 5.119, 19.749], [0.114, 0.284, 18.217], [10.194, 1.005, 14.5], [10.359, 3.312, 14.611], [8.29, 10.274, 14.279], [3.627, 0.201, 18.198], [0.982, 4.074, 16.359], [6.976, 5.549, 15.098], [6.802, 0.456, 15.666]]}, "structure_after_r2SCAN": {"cell_angstrom": [10.5, 10.5, 29.0], "elements": "O O O O O Si O Si O O O O Si O Si O Si O Si O O O O Si O Si Si Si O Si O O O Si O Si Si O Si Si O O Si O O Si O Si O O O O O O O Si Si O O O O Si O O O O O O Si O O Si O Hf O O O O Hf Hf O O Hf O O Hf O O Hf O Hf O O O O O Hf O Hf O O O O O O O Hf O O O Hf Hf Hf O O Hf O Hf Hf O O O Hf Hf Hf O O O O O O Hf Hf Hf O O Hf O O O O O O Hf Gd In O O O Gd O Gd In O O O O Gd O O O Gd O Gd", "tags": "00010111010101100110000000010110111000000010110111001100010111111011110112222121121122112121222212112222122121122112121222111122211211121111121211111111111111111111", "positions_angstrom": [[1.98, 3.914, 7.826], [7.871, 2.614, 7.944], [5.545, 5.747, 6.448], [5.448, 8.259, 10.416], [4.013, 0.08, 5.868], [4.011, 3.087, 11.917], [5.036, 3.843, 10.872], [1.884, 5.119, 11.269], [9.98, 6.447, 5.066], [0.823, 5.406, 12.456], [4.756, 4.007, 8.216], [6.757, 0.558, 11.773], [0.583, 4.335, 8.556], [7.18, 9.928, 9.406], [10.048, 0.979, 11.1], [0.914, 9.46, 8.806], [7.845, 2.907, 6.329], [4.499, 3.334, 13.42], [1.876, 0.122, 9.402], [8.814, 4.104, 5.808], [8.344, 1.584, 5.494], [6.611, 7.559, 8.125], [1.002, 4.284, 5.412], [5.262, 9.753, 6.484], [1.362, 9.98, 6.292], [8.335, 0.04, 6.016], [10.143, 5.045, 5.907], [10.332, 5.086, 13.638], [5.351, 8.254, 5.861], [10.136, 7.817, 15.081], [0.834, 1.165, 10.121], [2.798, 0.661, 8.12], [8.945, 7.769, 13.918], [3.148, 10.673, 12.086], [10.075, 1.959, 12.349], [9.176, 7.733, 5.705], [5.084, 4.227, 6.646], [10.095, 8.07, 7.002], [2.203, 3.553, 6.238], [0.196, 9.522, 7.357], [6.27, 3.27, 6.078], [4.989, 9.603, 8.071], [6.982, 0.804, 10.239], [9.394, 0.018, 7.271], [8.61, 1.579, 10.168], [5.802, 3.481, 9.504], [2.123, 1.965, 5.933], [3.728, 6.327, 15.755], [3.981, 9.439, 12.779], [6.816, 7.224, 12.731], [6.756, 10.362, 6.355], [8.835, 9.25, 5.087], [2.996, 6.246, 11.272], [2.1, 0.51, 13.324], [10.26, 2.956, 8.729], [2.582, 0.539, 6.52], [6.294, 7.138, 6.578], [2.693, 10.025, 10.654], [7.734, 7.048, 5.897], [4.987, 6.306, 16.84], [7.444, 3.99, 9.797], [7.852, 6.49, 13.71], [0.767, 8.943, 14.945], [3.972, 7.383, 14.565], [3.96, 1.491, 11.637], [10.331, 5.324, 7.509], [5.994, 1.848, 9.49], [0.921, 5.041, 9.945], [8.657, 2.971, 9.242], [8.925, 2.065, 16.229], [3.7, 4.014, 5.83], [6.023, 8.788, 9.05], [5.581, 3.432, 20.139], [2.058, 8.452, 22.279], [5.555, 1.769, 23.806], [0.307, 2.082, 21.98], [5.554, 4.576, 23.744], [8.976, 11.267, 19.75], [9.058, 3.202, 22.274], [3.808, 4.712, 19.773], [0.189, 6.23, 14.843], [2.055, 1.769, 23.802], [0.269, 4.84, 19.672], [7.147, 1.006, 17.977], [5.559, 9.829, 23.753], [5.558, 8.453, 22.283], [9.286, 7.807, 16.438], [3.792, 3.543, 18.203], [3.808, 11.118, 23.378], [2.107, 8.691, 20.174], [0.309, 11.12, 23.376], [9.074, 6.024, 19.922], [3.807, 2.084, 21.986], [9.058, 7.017, 23.804], [5.552, 7.016, 23.806], [7.311, 9.861, 21.801], [2.08, 2.117, 18.354], [0.307, 7.336, 21.984], [5.482, 2.206, 18.462], [5.572, 8.683, 20.148], [2.056, 7.016, 23.8], [3.807, 7.336, 21.984], [2.054, 4.576, 23.739], [7.306, 7.337, 21.991], [3.828, 8.54, 18.205], [3.8, 4.606, 21.789], [0.304, 5.865, 23.369], [5.548, 11.218, 19.924], [0.307, 9.856, 21.798], [9.081, 3.499, 20.075], [9.086, 2.18, 18.19], [3.803, 5.866, 23.37], [5.556, 3.202, 22.277], [5.715, 2.872, 16.341], [0.267, 6.213, 18.105], [7.308, 11.119, 23.382], [2.246, 5.951, 19.601], [2.056, 3.201, 22.27], [7.286, 10.138, 19.667], [2.06, 9.827, 23.748], [9.056, 4.578, 23.743], [0.302, 4.607, 21.786], [1.91, 7.557, 18.434], [5.667, 7.525, 18.424], [0.266, 10.192, 19.702], [0.323, 3.577, 18.089], [7.305, 4.61, 21.791], [7.307, 2.087, 21.993], [9.059, 9.828, 23.756], [3.315, 4.797, 15.436], [2.416, 6.818, 16.626], [7.305, 5.867, 23.375], [7.398, 4.896, 19.722], [3.806, 10.058, 19.675], [9.015, 8.751, 20.112], [9.062, 1.77, 23.804], [9.072, 7.515, 18.363], [2.019, 3.434, 20.121], [7.35, 3.618, 18.172], [7.24, 8.774, 18.158], [4.681, 0.528, 15.278], [3.816, 9.86, 21.796], [7.37, 6.238, 18.081], [9.058, 8.455, 22.284], [4.581, 7.375, 12.138], [3.885, 2.549, 15.198], [0.346, 8.792, 18.292], [8.804, 5.287, 13.141], [2.53, 3.655, 11.562], [3.066, 9.518, 14.79], [2.082, 11.18, 19.878], [7.922, 9.395, 12.537], [6.555, 4.796, 16.504], [9.635, 9.978, 11.411], [2.064, 2.396, 16.284], [5.425, 5.954, 19.668], [0.332, 1.053, 18.14], [10.358, 1.386, 14.387], [10.649, 3.754, 14.502], [8.414, 10.679, 14.264], [3.835, 0.987, 18.136], [1.215, 4.665, 16.261], [7.206, 5.962, 15.06], [6.964, 0.956, 15.658]]}, "run_times": ["melt and quench of 2 cells with the learned potential PET-MAD, 64 runs (164 atoms): 2,525 to 8,018 s each on 4 vCPUs (AMD EPYC, Intel Xeon).", "r²SCAN relaxation in VASP, 128 runs (164 atoms): 1,011 to 12,956 s each on 16 vCPUs (AMD EPYC, Intel Xeon).", "HSE06 single point in VASP, 4 runs (164 atoms): 1,352 to 2,880 s each on 16 vCPUs (AMD EPYC)."]}